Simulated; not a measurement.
{"formula": "Rb3CaSn2Cl9", "space_group": "P-3m1", "property": "Bader charges", "method": {"name": "r²SCAN+rVV10, with Bader's analysis of the density", "program": "our DFT code", "known_error": "In our tests on over 100 crystals, our DFT code's and VASP's mean charges of an element differed by 0.01 e in the median, and by about 0.3 e at most, in perchlorates, where our DFT code's match a calculation with all the electrons."}, "notes": ["A Bader charge is not an oxidation state: in a salt it's usually smaller, and in an alloy it also counts how the atoms share the space.", "Our own script averages the atoms' charges, and gives any maximum of the density on a bond between two like atoms of a non-metal or metalloid to those atoms.", "The values leave out spin–orbit coupling.", "The remaining notes are on the crystal's structure and ground state.", "The gap of a halide in r²SCAN+rVV10 is typically 25 to 35% too narrow, by our tests.", "With spin–orbit coupling a gap in r²SCAN+rVV10 is usually too narrow, so it needn't be nearer the real one than the gap without."], "values": {"mean_charges_e": {"Rb": 0.91, "Ca": 1.57, "Sn": 1.36, "Cl": -0.78}, "mean_basin_volumes_Å3": {"Rb": 33.4, "Ca": 12.5, "Sn": 20.6, "Cl": 36.5}}, "structure": {"cell": {"a": 7.71, "c": 9.476}, "sites": [["Rb", "1a", 0, 0, 0], ["Rb", "2d", "1/3", "2/3", 0.3462], ["Ca", "1b", 0, 0, 0.5], ["Sn", "2d", "1/3", "2/3", 0.8316], ["Cl", "3e", 0.5, 0, 0], ["Cl", "6i", 0.1637, 0.8363, 0.6616]], "relaxed_in": "r²SCAN+rVV10", "starting_structure": "a calculated one from the Alexandria database"}, "ground_state": {"method": "r²SCAN+rVV10", "program": "our DFT code", "energy_above_hull_meV_per_atom": 69, "magnetic_order": "none"}, "run_times": {"this_property": ["Our DFT code, r²SCAN+rVV10 single point with Bader charges (15 atoms, 100 k-points): 32 s on 4 vCPUs (Intel Xeon)."]}}